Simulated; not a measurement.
{"formula": "Nb6NiPd", "space_group": "I4/mmm", "property": "Bader charges", "method": {"name": "r²SCAN, with Bader's analysis of the density", "program": "our DFT code", "known_error": "In our tests on over 100 crystals, our DFT code's and VASP's mean charges of an element differed by 0.01 e in the median, and by about 0.3 e at most, in perchlorates, where our DFT code's match a calculation with all the electrons."}, "notes": ["Sites are numbered by element in the order of the structure's list, and are given only where an element's atoms differ by 0.05 e or more.", "A Bader charge is not an oxidation state: in a salt it's usually smaller, and in an alloy it also counts how the atoms share the space.", "Our own script averages the atoms' charges, and gives any maximum of the density on a bond between two like atoms of a non-metal or metalloid to those atoms.", "Electrons between the atoms, as in an electride, count as an atom's unless the density has a maximum there."], "caution": "The crystal's structure or ground state is in some doubt; see the notes after the results.", "structure": {"cell": {"a": 4.667, "c": 12.312}, "sites": [["Nb", "4e", 0, 0, 0.2477], ["Nb", "8g", 0, 0.5, 0.124], ["Ni", "2a", 0, 0, 0], ["Pd", "2b", 0, 0, 0.5]], "relaxed_in": "r²SCAN", "starting_structure": "a calculated one from the Alexandria database"}, "values": {"mean_charges_e": {"Nb": 0.36, "Ni": -0.89, "Pd": -1.27}, "charges_of_unlike_sites_e": {"Nb1": 0.06, "Nb2": 0.51}, "mean_basin_volumes_Å3": {"Nb": 16.4, "Ni": 16.0, "Pd": 19.5}}, "ground_state": {"method": "r²SCAN", "program": "our DFT code", "energy_above_hull_meV_per_atom": 109, "magnetic_order": "antiferromagnetic", "kind_of_order_is_decided_in_this_method": false}, "notes_on_the_results": {"notes": ["The remaining notes are on the crystal's structure and ground state.", "The magnetic order is undecided, since the lowest states are too close to rank with confidence. Only some starts reach its moments, and DFT often gives such a metal moments that the real one lacks, so this one's may not be real."]}, "run_times": {"this_property": ["Our DFT code, r²SCAN single point with Bader charges (16 atoms, 392 k-points, spin-polarised): 63 s on 16 vCPUs (AMD EPYC)."]}}